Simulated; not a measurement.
{"material": "BaCd2", "space_group": "Imma (74)", "method": "Plane-wave PAW DFT in our DFT code, on a perfect, fully ordered crystal, which may really be disordered, or stable only at another pressure or temperature. The main method, r²SCAN, relaxed it at 0 K within its space group, and searched its primitive cell for a lower electronic or magnetic state. Its Fermi surface is in r²SCAN, PBEsol, LAK (the meta-GGA of Lebeda, Aschebrock and Kümmel), HSE06 and r²SCAN with spin–orbit coupling, all from that structure and any moments, with no further search. Spin–orbit coupling is left out unless it's named. The interpolated bands were cut into sheets at a row of energies, for a thermal mean at 295 K, and Chambers's formula was summed over the electrons' semiclassical orbits on them, without magnetic breakdown. Except in any section on phonons, the scattering isn't calculated. Every state is assumed to have either the same mean free path λ or the same relaxation time, whose size then cancels from the weak-field Hall coefficient. In PBEsol, LAK and r²SCAN with spin–orbit coupling the sheets are the program's coarser ones, since the run with the usual ones failed. The Hall tensors for assumed scattering in PBEsol, LAK and r²SCAN with spin–orbit coupling, at 295 K, and any bands' parts of them, come instead from further runs, in which our own code summed the weak-field limit of Chambers's formula over the sheets' triangles, with no orbits. Those sheets were cut at the usual accuracy.", "definitions": "The Hall tensor R is that of E = (R B) × J, and is negative for electrons. Its mean is a third of its trace. The Hall density is 1/|eR|, from that mean, and counts the carriers only for a single round pocket. ρλ is the resistivity times an equal path, and its mean is that of the mean conductivity. The Hall mobility is the size of the mean R over the mean resistivity, so in an anisotropic metal it mixes directions. It's left out where the anisotropy is extreme, or puts it above the mobility for every choice of axes. The ballistic conductance is per area of the named plane. x lies along a, y in the plane of a and b, and z at right angles to both.", "tests": "Our tests, as shares of a Hall tensor's largest component (or of 0.5e-10 m³/C, if that is more), for assumed scattering: in the main method, finer meshes and sheets moved about 4,000 metals' tensors at 0 K by a median 0.3%, about one in 100 by over 10%, and the worst by 56%. Our own sum over the triangles stands in for the orbits where the usual sheets failed, where ρλ differs over tenfold between directions, or where the tensors at 0 and 295 K lie very far apart. In PBEsol, VASP with BoltzTraP2 repeated 131 cells of up to 8 atoms within a median 2.5% for equal paths and 5% for equal times, though a tenth were over about 20% off, and the worst 73%. The finer settings moved the mean transverse magnetoresistance at 100 T nm by a median 0.3% of itself and up to 20%, where it's over 0.001%. HSE06's k-mesh is twice as coarse as the others', and neither it nor the phonons' meshes were tested.", "lab_check": "Our Hall coefficients missed their lab check, which was fixed beforehand for equal paths. In 15 nonmagnetic compounds at room temperature, two of them silicides and none an aluminide, the main method's differed from the measured ones by a median 59%, with one sign wrong, and 5 of 14 elements' signs were wrong too. For equal times the compounds' differed by 57%, with no sign wrong. With the phonons' own scattering they differed by 39%, with no sign wrong, in the 14 that gave a value. Most of the measurements are of films or were read off figures, and three doubtful ones were left out. Other studies of three of our worst misses, which we looked for only afterwards, differ from those used by up to tenfold and lie nearer to ours, so these figures may overstate our errors up to twofold.", "series": ["The Ba–Cd system: Hall coefficients", "Crystals in Imma with 4 Cd and 2 X in the primitive cell: Hall coefficients"], "doubts": ["Some of these results are doubtful; see the notes after them."], "with_the_phonons'_scattering": "Its phonons weren't calculated, so its stability is unchecked too.", "Hall_coefficient_at_295_K_for_assumed_scattering_1e-10_m3_C": {"r²SCAN": {"equal_mean_free_paths": {"field along a": -3.79, "field along b": 4.64, "field along c": -12.1, "mean": -3.73}, "equal_relaxation_times": {"field along a": -0.829, "field along b": 14.6, "field along c": 3.54, "mean": 5.78}}, "PBEsol": {"equal_mean_free_paths": {"field along a": -2.33, "field along b": 6.17, "field along c": -11.6, "mean": -2.59}, "equal_relaxation_times": {"field along a": -0.634, "field along b": 13.2, "field along c": 2.55, "mean": 5.05}}, "LAK": {"equal_mean_free_paths": {"field along a": -6.6, "field along b": 4.62, "field along c": -11.8, "mean": -4.61}, "equal_relaxation_times": {"field along a": -3.27, "field along b": 14.4, "field along c": 3.03, "mean": 4.71}}, "HSE06": {"equal_mean_free_paths": {"field along a": -6.75, "field along b": 4.63, "field along c": -12.6, "mean": -4.9}, "equal_relaxation_times": {"field along a": -3.62, "field along b": 13.8, "field along c": 2.12, "mean": 4.08}}, "r²SCAN with spin–orbit coupling": {"equal_mean_free_paths": {"field along a": -5.48, "field along b": 2.11, "field along c": -14.0, "mean": -5.78}, "equal_relaxation_times": {"field along a": 0.579, "field along b": 15.7, "field along c": 4.56, "mean": 6.95}}}, "its_mean_for_equal_paths": {"sign": "All 5 methods with a value have it negative, though they share that assumption.", "range_across_methods_1e-10_m3_C": 3.19, "as_percent_of_their_mean_size": 74.0, "equal_times_give_the_opposite_sign_in": ["r²SCAN", "PBEsol", "LAK", "HSE06", "r²SCAN with spin–orbit coupling"]}, "by_band_in_r²SCAN_for_equal_paths": {"about": "The bands near the Fermi level, upwards in energy, but for those with next to no part. Two that a screw axis sticks together on a face of the zone count as one.", "bands": [{"percent_of_the_conductivity": 0.0, "part_of_the_mean_Hall_coefficient_1e-10_m3_C": 0.016}, {"percent_of_the_conductivity": 41.7, "part_of_the_mean_Hall_coefficient_1e-10_m3_C": 16.1}, {"percent_of_the_conductivity": 55.6, "part_of_the_mean_Hall_coefficient_1e-10_m3_C": -17.9}, {"percent_of_the_conductivity": 2.7, "part_of_the_mean_Hall_coefficient_1e-10_m3_C": -1.98}]}, "magnetoresistance": {"about": "The rise of the resistivity in a field, in % and to no finer than 0.001, for equal paths. It depends only on the field times the path. A mean is over fields and currents along x, y and z. These values have no lab check.", "transverse_mean": {"r²SCAN": {"100 T nm": 4.8, "1000 T nm": 93.0}, "PBEsol": {"100 T nm": 4.8, "1000 T nm": 96.0}, "LAK": {"100 T nm": 4.5, "1000 T nm": 88.0}, "HSE06": {"100 T nm": 4.7, "1000 T nm": 89.0}, "r²SCAN with spin–orbit coupling": {"100 T nm": 4.1, "1000 T nm": 88.0}}, "longitudinal_mean": {"r²SCAN": {"100 T nm": 2.4, "1000 T nm": 29.0}, "PBEsol": {"100 T nm": 2.2, "1000 T nm": 28.0}, "LAK": {"100 T nm": 2.3, "1000 T nm": 28.0}, "HSE06": {"100 T nm": 2.3, "1000 T nm": 28.0}, "r²SCAN with spin–orbit coupling": {"100 T nm": 1.9, "1000 T nm": 27.0}}, "in_r²SCAN_at_100_T_nm": {"field along x": {"current along x": 2.2, "current along y": 4.1, "current along z": 3.7}, "field along y": {"current along x": 5.8, "current along y": 2.7, "current along z": 7.3}, "field along z": {"current along x": 3.4, "current along y": 4.4, "current along z": 2.2}}}, "Fermi_surface": {"r²SCAN": {"rho_lambda_1e-16_ohm_m2": {"along a": 25.6, "along b": 32.8, "along c": 31.9, "mean": 29.7}, "mean_speed_1e5_m_s": 5.05, "ballistic_conductance_1e15_S_m2": {"(001)": 0.24, "(100)": 0.276, "(010)": 0.226, "(110)": 0.27, "(101)": 0.265, "(011)": 0.244, "(111)": 0.262}}, "PBEsol": {"rho_lambda_1e-16_ohm_m2": {"along a": 25.1, "along b": 32.7, "along c": 31.2, "mean": 29.3}, "mean_speed_1e5_m_s": 4.82, "ballistic_conductance_1e15_S_m2": {"(001)": 0.244, "(100)": 0.28, "(010)": 0.23, "(110)": 0.274, "(101)": 0.27, "(011)": 0.245, "(111)": 0.266}}, "LAK": {"rho_lambda_1e-16_ohm_m2": {"along a": 25.2, "along b": 31.0, "along c": 32.0, "mean": 29.1}, "mean_speed_1e5_m_s": 5.04, "ballistic_conductance_1e15_S_m2": {"(001)": 0.241, "(100)": 0.28, "(010)": 0.236, "(110)": 0.276, "(101)": 0.269, "(011)": 0.25, "(111)": 0.267}}, "HSE06": {"rho_lambda_1e-16_ohm_m2": {"along a": 25.5, "along b": 29.6, "along c": 32.9, "mean": 29.0}, "mean_speed_1e5_m_s": 5.57, "ballistic_conductance_1e15_S_m2": {"(001)": 0.238, "(100)": 0.279, "(010)": 0.245, "(110)": 0.278, "(101)": 0.266, "(011)": 0.252, "(111)": 0.267}}, "r²SCAN with spin–orbit coupling": {"rho_lambda_1e-16_ohm_m2": {"along a": 27.1, "along b": 34.1, "along c": 34.1, "mean": 31.4}, "mean_speed_1e5_m_s": 4.98, "ballistic_conductance_1e15_S_m2": {"(001)": 0.225, "(100)": 0.26, "(010)": 0.216, "(110)": 0.256, "(101)": 0.25, "(011)": 0.231, "(111)": 0.248}}}, "at_0_K": {"Hall_coefficient_1e-10_m3_C": {"r²SCAN": {"equal_mean_free_paths": {"field along a": -6.3, "field along b": 15.8, "field along c": -22.9, "mean": -4.45}, "equal_relaxation_times": {"field along a": -3.15, "field along b": 19.2, "field along c": 1.78, "mean": 5.93}}}, "largest_change_of_a_component_with_finer_meshes_and_sheets_in_r²SCAN": {"equal_mean_free_paths": {"1e-10_m3_C": 0.015, "percent_of_the_largest_component": 0.1}, "equal_relaxation_times": {"1e-10_m3_C": 0.013, "percent_of_the_largest_component": 0.1}}}, "copper_calculated_likewise": {"Hall_coefficient_at_295_K_1e-10_m3_C": {"with_the_phonons'_scattering": {"r²SCAN": -0.399, "PBEsol": -0.389, "RPBE": -0.477}, "equal_mean_free_paths": {"r²SCAN": -0.357, "PBEsol": -0.358, "LAK": -0.35, "HSE06": -0.375}, "equal_relaxation_times": {"r²SCAN": -0.452, "PBEsol": -0.453, "LAK": -0.444, "HSE06": -0.472}}, "transverse_magnetoresistance_at_100_T_nm_percent": {"r²SCAN": 0.027, "PBEsol": 0.027, "LAK": 0.027, "HSE06": 0.028}}, "structure_in_r²SCAN": {"conventional_cell": {"lengths_A": [5.2825, 8.4598, 8.5599], "angles_deg": [90.0, 90.0, 90.0]}, "primitive_vectors_A": [[-2.6412, 4.2299, 4.2799], [2.6412, -4.2299, 4.2799], [2.6412, 4.2299, -4.2799]], "fractional_sites": [["Ba", 0.3012, 0.0512, 0.25], ["Ba", 0.6988, 0.9488, 0.75], ["Cd", 0.7298, 0.6635, 0.0663], ["Cd", 0.0972, 0.6635, 0.4337], ["Cd", 0.9028, 0.3365, 0.5663], ["Cd", 0.2702, 0.3365, 0.9337]]}, "notes_on_the_results": {"doubts": ["In HSE06 the program warned of a possible lower state, with a gap or unpaired spins, though true metals can get that warning too. None was searched for.", "The mean Hall coefficient's sign depends on the scattering: r²SCAN's for equal paths is the opposite of that for equal times, and so may be wrong.", "In r²SCAN its bands' parts of the mean Hall coefficient for equal paths nearly cancel, so unequal scattering could change even its sign."]}, "run_times": ["r²SCAN relaxation of the crystal, with a search for lower electronic states, in our DFT code (6 atoms): 1,708 s on 32 vCPUs (Intel Xeon).", "r²SCAN Fermi sheets at 295 K, with their orbits in a magnetic field, in our DFT code (6 atoms): 598 s on 16 vCPUs (Intel Xeon).", "r²SCAN Fermi sheets at 0 K, with their orbits in a magnetic field, in our DFT code, 2 runs (6 atoms): 33 to 70 s each on 16 vCPUs (AMD EPYC, Intel Xeon).", "PBEsol Fermi sheets at 295 K, with their orbits in a magnetic field, in our DFT code, in which at least one calculation stopped for want of memory: 257 s on 16 vCPUs (Intel Xeon).", "PBEsol Fermi sheets at 295 K, with their orbits in a magnetic field, in our DFT code (6 atoms): 82 s on 16 vCPUs (AMD EPYC).", "LAK Fermi sheets at 295 K, with their orbits in a magnetic field, in our DFT code, in which at least one calculation stopped for want of memory: 104 s on 16 vCPUs (Intel Xeon).", "LAK Fermi sheets at 295 K, with their orbits in a magnetic field, in our DFT code (6 atoms): 147 s on 16 vCPUs (Intel Xeon).", "HSE06 Fermi sheets at 295 K, with their orbits in a magnetic field, in our DFT code (6 atoms): 294 s on 16 vCPUs (AMD EPYC).", "r²SCAN with spin–orbit coupling Fermi sheets at 295 K, with their orbits in a magnetic field, in our DFT code, in which at least one calculation stopped for want of memory: 211 s on 16 vCPUs (Intel Xeon).", "r²SCAN with spin–orbit coupling Fermi sheets at 295 K, with their orbits in a magnetic field, in our DFT code (6 atoms): 111 s on 16 vCPUs (Intel Xeon).", "PBEsol Fermi sheets at 295 K, for the sum over their triangles, in our DFT code (6 atoms): 150 s on 16 vCPUs (AMD EPYC).", "LAK Fermi sheets at 295 K, for the sum over their triangles, in our DFT code (6 atoms): 621 s on 16 vCPUs (Intel Xeon).", "r²SCAN with spin–orbit coupling Fermi sheets at 295 K, for the sum over their triangles, in our DFT code (6 atoms): 1,338 s on 16 vCPUs (AMD EPYC)."]}